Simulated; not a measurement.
{"formula": "SrPu(BO3)2", "space_group": "R-3", "property": "magnetic ground state among collinear orders", "method": {"name": "r²SCAN", "program": "dft", "known_error": "On compounds of Ce, Yb and the actinides in our tests, it told rightly whether a magnet has a net moment or is an antiferromagnet in 29 of 41, and gave moments to 30 of 43 that have no magnetic order."}, "notes": ["The moments are spins alone, and a site's is that within a sphere whose radius is about 0.4 of its atom's shortest bond.", "The values with spin–orbit coupling rest on a further run, with no atom moved and the spins started along c. All the others leave it out. A small change in an actinide's spin doesn't show that the coupling matters little.", "A partly filled 5f shell has several states in r²SCAN, and a calculation can end in one that is up to 0.1 eV per atom above the lowest, with another gap and another ranking of the magnetic orders.", "The moments on plutonium are the spins alone, without the orbital moment, which opposes the spin and is usually as large or larger. The real moments on plutonium, and their order, may be quite different, or they may vanish.", "r²SCAN puts the filled 5f levels of plutonium too high and the empty ones too low, so the real gap may be much wider than r²SCAN's, as it was by 1.5 to 2 eV in our tests of three dioxides."], "caution": "Some of these results are doubtful; see the notes after them.", "values": {"magnetic_order": "ferromagnetic", "kind_of_order_is_decided_in_this_method": false, "net_moment_μB_per_formula_unit": 4.0, "magnetisation_T": 0.35, "site_moments_μB": {"Pu": 3.6}, "with_spin_orbit": {"sizes_of_spin_moments_μB": {"Pu": 3.43}, "net_spin_moment_μB_per_formula_unit": 3.84}, "without_it_on_the_same_k_points": {"sizes_of_spin_moments_μB": {"Pu": 3.6}, "net_spin_moment_μB_per_formula_unit": 4.0}, "list_of_orders": [{"order": "parallel spins", "energy_meV_per_magnetic_atom": 0}, {"order": "spins opposed in none of the Pu–Pu pairs at 5.09 Å and all at 6.60 Å", "energy_meV_per_magnetic_atom": 0.1}, {"order": "spins opposed in 1/3 of the Pu–Pu pairs at 5.09 Å and 1/6 at 6.60 Å", "energy_meV_per_magnetic_atom": 1.1}, {"order": "spins opposed in 2/3 of the Pu–Pu pairs at 5.09 Å and 1/3 at 6.60 Å", "energy_meV_per_magnetic_atom": 2.3}]}, "structure": {"cell": {"a": 5.089, "c": 17.718}, "sites": [["Sr", "3a", 0, 0, 0], ["Pu", "3b", 0, 0, 0.5], ["B", "6c", 0, 0, 0.2439], ["O", "18f", 0.0316, 0.285, 0.2444]], "relaxed_in": "r²SCAN", "starting_structure": "a calculated one from the Alexandria database"}, "ground_state": {"method": "r²SCAN", "program": "dft", "energy_above_hull_meV_per_atom": 53}, "notes_on_the_results": {"notes": ["By their coarse meshes of k-points, the list's energies can be several meV off.", "The magnetic order is undecided, since the lowest states are too close to rank with confidence. One of them has opposed spins and no net moment, and the values are for another.", "This is the lowest state found from five collinear starts. The list's distances and energies, per Pu, are from rougher runs with fewer k-points, on the structure relaxed from parallel spins. With the full k-points, and relaxed only where that promised a gain, the best other state lies within 0.1 meV per Pu of it. In the rougher runs, an opposed order at +2.3 meV per Pu has a gap in r²SCAN that is 0.06 eV wider than parallel spins'. The list leaves out further states, from +2.6 up."]}}